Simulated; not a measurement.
{"subject": "Diffusion of S in place of Si, with one Si vacancy, along the coincidence interface of Si-terminated CoSi2(111) with Ti(0001)", "series": ["Vacancies, alone or with a guest, diffusing along the coincidence interface of Si-terminated CoSi2(111) with Ti(0001), in which the moving element changes", "Diffusion of S in place of Si, with one Si vacancy, along interfaces of CoSi2 (fluorite), in which the liner or cap changes"], "method": "Plane-wave PAW r²SCAN, at a cutoff of 510 eV, with no spin–orbit coupling, zero-point energy, tunnelling or entropy. The periodic cell has 153 sites and one defect, 9.9 Å from its images. Its size is fixed, as are the atoms at its second interface, 15.2 Å away through the CoSi2 and 9.3 Å on the other side. The perfect crystal's cell has 96 sites, and meshes that are about as dense. A learned potential proposed the defect's forms and the hops between them, some of several atoms at once, from 4.5 Å into the CoSi2, where heights are negative, to 1.0 Å beyond the interface. The guest wasn't tried on the sites of the Ti or inside that, where it may lie lower. An optimiser of ours then relaxed on r²SCAN's forces the forms that might be lowest, and the forms and saddles of the lowest routes, aiming at 0.03 eV/Å, on 4 k-points and with a Gaussian smearing of 0.25 eV. Those runs had no spin. It passed by those of the host's hops that the potential, corrected by the case's DFT results, put about 0.3 eV or more under their route's top. Hops in which atoms pass from site to site in a ring round the cell, or that take an antisite about half its width from the rest of the defect, were left out. Each relaxed hop was traced from end to end, in steps that move no atom by more than about 1 Å, so a short one may have no points but its ends and its top. No frequencies were calculated. Each energy is a single point on 30 k-points, with a search for lower electronic states, extrapolated from a smearing of 0.15 eV. There the program solves a few k-points and interpolates to the rest, and the search's trials take a coarser mesh. The other methods are such single points on r²SCAN's deciding structures, on 30 k-points, scaled to their own volume of CoSi2: PBEsol (390 eV, lengths × 0.9993) and RPBE (390 eV, lengths × 1.0144). Lengths, charges and moments are r²SCAN's. A route is a chain of hops that carries S on without end, at least partly along the named direction, and its migration barrier is its highest point over that defect's lowest form. A guest and its vacancy or extra atom travel together, within about half the cell's width, so routes on which they part are left out. Of the host's atoms only Si was sent from site to site, so forms and routes with antisites weren't sought, though any that turned up count. They could raise or lower the barrier. Each migration barrier counts from the lowest state in its own cell, so where the interface binds the mover it can have a higher one than the crystal and still carry more.", "known_errors": "In random cases without a gap, a second search, twice as hard and on another potential, changed the easiest direction's value by 0.03 eV on average (2% of the mean value), and by over 0.1 eV in 4 of 32, and the other direction's by 0.02 eV on average (1% of the mean value), and by over 0.1 eV in 3 of 32. In tests, mostly of metals' grain boundaries, a new search in a cell of about twice the area changed the easiest direction's value by 0.15 eV on average (8% of the mean value), and by over 0.1 eV in 7 of 12, and the other direction's by 0.13 eV on average (6% of the mean value), and by over 0.1 eV in 3 of 11. One ordered boundary or interface at 0 K isn't a real one, which is more disordered and has many routes. ", "lab_check": "This sort missed its lab check, of activation energies along wires' interfaces. Differences between liners or caps were off by 0.39 eV, or 128% of their measured size. Real liners and caps are often amorphous, and ours are crystals.", "clean_interface": {"method": "r²SCAN", "surface_cells_of_wire_and_partner": [7, 12], "angle_between_their_shortest_lattice_vectors_deg": 10.9, "wire_strain_percent": 0, "partner_principal_strains_percent": [-2.2, -2.2], "wire_thickness_A": 15.2, "partner_thickness_A": 9.3, "wire_atoms_in_a_full_layer": 21, "wire_atoms_added_at_the_interface": 0, "wires_outer_layers": [{"atoms": 21, "spacing_from_the_partners_first_layer_A": 2.54}], "pairs_across_the_interface": {"Co-Ti": {"shortest_A": 2.64, "within_3.43_A": {"pairs_per_nm2": 22.2, "mean_A": 2.83}}, "Si-Ti": {"shortest_A": 2.46, "within_3.25_A": {"pairs_per_nm2": 37.4, "mean_A": 2.69}}}, "a_layer_of_the_wire": "It has 3 planes, over which its values are means. The outermost plane is 1.81 Å from the partner's first layer.", "work_of_separation_J_m2": 4.07, "work_of_parting_one_layer_within_the_wire_J_m2": 3.36, "partner": "Every layer of it has distorted, by 0.51 to 0.93 Å.", "doubts": ["Some of these results are doubtful; see the notes after them."], "found_by": "learned potentials' searches over translations and the number of the wire's formula units, with the lowest forms relaxed in r²SCAN. The orientation and termination were chosen, and the interface was kept sharp.", "notes_on_the_results": {"doubts": ["It has an electronic state 0.18 eV a cell below the one in which it was relaxed."]}}, "doubts": ["Some of these results are doubtful; see the notes after them."], "in_the_perfect_crystal": [{"defect": "S in place of Si, with one Si vacancy", "searched": {"PET-MAD": {"starts": 97, "forms": 7, "paths": 15}, "r²SCAN": {"forms": 2, "paths": 2}}, "forms": [{"form": "A", "S": {"neighbours_A": {"Co": [2.19, 2.19, 2.21, 2.21], "Si": [2.73, 2.73, 2.73, 2.73, 2.81]}, "next_atom_beyond_those_A": 3.69, "Voronoi_volume_A3": 13.9, "from_the_nearest_Si_site_A": 0.05, "Bader_charge_e": -0.68}, "emptiest_Si_site_before_it_was_emptied": {"neighbours_A": {"Co": [2.3, 2.3, 2.3, 2.3], "Si": [2.66, 2.66, 2.66, 2.66, 2.66, 2.66]}, "next_atom_beyond_those_A": 3.76, "Voronoi_volume_A3": 13.5}, "nearest_atom_to_that_site_now_A": 2.16, "S_to_that_A": 2.61, "over_the_lowest_form_eV": {"r²SCAN": 0.0}}], "main_hops": [{"hop": 1, "between_forms": ["A", "one that isn't listed"], "atoms_that_move_A": [["Si", 2.75]], "Si_at_the_top": {"neighbours_A": {"Co": [2.13, 2.15]}, "next_atom_beyond_those_A": 2.55, "Voronoi_volume_A3": 15.5, "Bader_charge_e": 0.75}, "top_over_the_lowest_form_eV": {"r²SCAN": 2.04}}, {"hop": 2, "between_forms": ["A", "A"], "atoms_that_move_A": [["S", 2.56]], "S_at_the_top": {"neighbours_A": {"Co": [2.11, 2.11]}, "next_atom_beyond_those_A": 2.46, "Voronoi_volume_A3": 15.0, "Bader_charge_e": -0.64}, "top_over_its_two_ends_eV": {"r²SCAN": [2.08, 2.08]}, "top_over_the_lowest_form_eV": {"r²SCAN": 2.08}}], "lowest_route_in_any_direction": {"hops_in_a_repeat": 6, "repeat_A": 3.76, "highest_hop": 2, "migration_barrier_eV": {"r²SCAN": 2.08, "PBEsol": 1.86, "RPBE": 1.73}}}], "at_the_interface": [{"defect": "S in place of Si, with one Si vacancy", "searched": {"PET-MAD": {"starts": 557, "paths": 378}, "r²SCAN": {"paths": 10, "further_tops_looked_at": 5}}, "main_hops": [{"hop": 1, "between_forms": ["C", "D"], "atoms_that_move_A": [["S", 2.6], ["Ti", 1.92], ["Ti", 0.86], ["Ti", 0.86]], "S_at_the_top": {"height_A": -2.3, "neighbours_A": {"Co": [2.12, 2.13]}, "next_atom_beyond_those_A": 2.38, "Voronoi_volume_A3": 13.5, "moment_muB": -0.0}, "top_over_its_two_ends_eV": {"r²SCAN": [2.21, 1.51]}, "top_over_the_lowest_form_eV": {"r²SCAN": 3.26}}, {"hop": 2, "between_forms": ["F", "E"], "atoms_that_move_A": [["Si", 2.74], ["Ti", 0.96]], "Si_at_the_top": {"height_A": -2.05, "neighbours_A": {"Co": [2.22, 2.29], "Si": [2.43, 2.52], "Ti": [2.51]}, "next_atom_beyond_those_A": 2.79, "Voronoi_volume_A3": 14.7, "moment_muB": -0.0}, "top_over_its_two_ends_eV": {"r²SCAN": [1.15, 1.95]}, "top_over_the_lowest_form_eV": {"r²SCAN": 3.85}}], "lowest_route_along_[-101]": {"hops_in_a_repeat": 27, "repeat_A": {"[-101]": 9.4, "[1-21]": 3.26}, "highest_hop": 2, "migration_barrier_eV": {"r²SCAN": 3.85, "PBEsol": 3.57, "RPBE": 3.4}}, "lowest_route_along_[1-21]": {"hops_in_a_repeat": 27, "repeat_A": {"[-101]": 9.4, "[1-21]": 3.26}, "highest_hop": 2, "migration_barrier_eV": {"r²SCAN": 3.85, "PBEsol": 3.57, "RPBE": 3.4}}}], "result": {"in the perfect crystal": {"migration_barrier_eV": {"r²SCAN": 2.08, "PBEsol": 1.86, "RPBE": 1.73}}, "along [-101]": {"migration_barrier_eV": {"r²SCAN": 3.85, "PBEsol": 3.57, "RPBE": 3.4}}, "along [1-21]": {"migration_barrier_eV": {"r²SCAN": 3.85, "PBEsol": 3.57, "RPBE": 3.4}}, "segregation_energy_eV_negative_if_bound": {"r²SCAN": -2.07, "PBEsol": -1.89, "RPBE": -1.8}, "easiest_top_over_the_lowest_state_in_the_perfect_crystal_eV": {"r²SCAN": 1.79, "PBEsol": 1.68, "RPBE": 1.6}, "easiest_direction_less_the_perfect_crystal_eV": {"r²SCAN": 1.77, "PBEsol": 1.71, "RPBE": 1.67}, "with_the_segregation_energy_counted": {"about": "That difference plus the segregation energy is the change in the activation energy of the flux that this defect carries, while it's dilute and in equilibrium with the perfect crystal. A strongly bound one soon fills its sites, and then gains less. Another defect may carry more."}, "log10_rates": {"about": "The common logarithm of (kT/h) exp(−E/kT), per second, with that migration barrier as E. The prefactor is assumed, and entropies and correlation are left out, so it may be off by a few powers of ten. It's for a defect that is already there.", "at_100_C": {"easiest direction": {"r²SCAN": -39.1, "PBEsol": -35.3, "RPBE": -33.0, "spread": 6.1}, "perfect crystal": {"r²SCAN": -15.2, "PBEsol": -12.2, "RPBE": -10.5, "spread": 4.7}}, "at_400_C": {"easiest direction": {"r²SCAN": -15.7, "PBEsol": -13.6, "RPBE": -12.3, "spread": 3.4}, "perfect crystal": {"r²SCAN": -2.4, "PBEsol": -0.8, "RPBE": 0.2, "spread": 2.6}}}}, "structures": {"of": "S in place of Si, with one Si vacancy, at the interface, relaxed in r²SCAN", "cell_A": [[9.3964, 3.255, 0.0], [-7.5171, 6.51, 0.0], [0.0, 0.0, 24.5495]], "interface_at_z_A": 12.27, "symbols": "Co Co Co Co Co Co Co Ti Ti Ti Ti Ti Ti Ti Ti Ti Ti Ti Ti Si Si Si Si Si Si Si Si Si Si Si Si Si Si Co Co Co Co Co Co Co Co Co Co Co Co Co Co Co Co Co Co Co Co Co Co Co Co Co Co Co Co Ti Ti Ti Ti Ti Ti Ti Ti Ti Ti Ti Ti Ti Ti Ti Ti Ti Ti Ti Ti Ti Ti Ti Ti Ti Ti Ti Ti Ti Ti Ti Ti Ti Ti Ti Ti Si Si Si Si Si Si Si Si Si Si Si Si Si Si Si Si Si Si Si Si Si Si Si Si Si Si Si Si Si Si Si Si Si Si Si Si Si Si Si Si Si Si Si Si Si Si Si Si Si Si Si Si Si Si S", "lowest_form_A": [[-0.02, 8.79, 22.92], [5.71, 5.49, 22.81], [-5.71, 5.36, 22.92], [0.1, 2.15, 22.92], [-1.88, 5.43, 22.82], [3.78, 2.09, 22.81], [1.8, 5.47, 22.81], [1.88, 1.01, 20.95], [-2.58, 3.98, 19.99], [-2.79, 6.77, 19.99], [3.94, 2.81, 20.15], [0.18, 2.94, 20.34], [-0.26, 5.55, 19.99], [-0.75, 8.46, 20.34], [2.34, 4.96, 20.15], [1.81, 7.65, 20.95], [7.6, 4.39, 20.95], [5.0, 5.27, 20.15], [-5.06, 4.9, 20.34], [0.0, 0.01, 22.32], [-1.72, 3.3, 22.28], [-3.8, 6.37, 22.28], [1.96, 3.3, 22.22], [-0.1, 6.63, 22.28], [5.57, 3.31, 22.22], [3.75, 6.43, 22.22], [7.54, 4.41, 23.76], [-3.76, 4.34, 23.73], [1.92, 1.04, 23.76], [0.01, 4.34, 23.73], [-1.88, 7.61, 23.73], [3.76, 4.35, 23.66], [1.82, 7.59, 23.76], [1.88, 7.57, 1.45], [7.54, 4.35, 1.46], [-3.73, 4.33, 1.44], [1.92, 1.07, 1.46], [0.02, 4.34, 1.44], [-1.86, 7.58, 1.44], [3.78, 4.33, 1.37], [3.8, 6.48, 4.51], [0.05, -0.03, 4.52], [-1.82, 3.23, 4.51], [-3.71, 6.48, 4.51], [1.94, 3.23, 4.51], [0.05, 6.49, 4.52], [5.68, 3.23, 4.51], [5.7, 5.39, 7.58], [-5.54, 5.39, 7.61], [0.08, 2.12, 7.58], [-1.82, 5.37, 7.57], [3.82, 2.11, 7.6], [1.95, 5.37, 7.6], [0.07, 8.64, 7.59], [7.64, 4.26, 10.7], [-3.54, 4.2, 10.8], [1.98, 1.06, 10.86], [0.03, 4.26, 10.71], [-1.7, 7.53, 10.68], [3.85, 4.24, 10.69], [2.01, 7.56, 10.66], [-4.94, 5.7, 12.3], [-0.35, 2.36, 12.48], [-1.92, 5.59, 12.58], [4.3, 1.69, 12.52], [2.08, 1.72, 13.52], [0.79, 4.74, 13.41], [-0.13, 8.46, 12.76], [3.57, 4.35, 13.31], [2.17, 7.08, 13.22], [0.33, -0.04, 14.06], [6.37, 4.4, 13.32], [4.87, 6.77, 13.71], [0.95, 0.68, 16.47], [-2.15, 3.87, 15.06], [-3.58, 6.42, 14.95], [3.02, 2.74, 15.73], [0.34, 2.97, 15.37], [-0.75, 6.24, 15.15], [5.7, 2.23, 15.03], [2.49, 5.63, 15.6], [1.12, 8.05, 15.65], [7.72, 4.28, 15.72], [5.1, 4.8, 15.67], [3.84, 8.03, 15.79], [-4.75, 6.33, 18.11], [-1.16, 2.78, 17.8], [-2.11, 5.54, 17.54], [-2.73, 8.3, 17.58], [1.85, 2.48, 18.25], [0.62, 4.91, 17.4], [-0.07, 7.48, 17.96], [3.72, 4.39, 17.9], [2.68, 7.14, 18.19], [-0.04, 0.03, 19.0], [6.6, 3.88, 18.25], [-3.9, 3.44, 17.53], [-5.63, 5.4, 0.69], [0.04, 2.17, 0.69], [-1.86, 5.42, 0.64], [3.78, 2.16, 0.64], [1.89, 5.42, 0.64], [0.0, 8.69, 0.69], [5.66, 5.43, 0.64], [0.03, -0.01, 2.22], [-1.85, 3.26, 2.22], [-3.72, 6.49, 2.22], [1.91, 3.25, 2.21], [0.01, 6.5, 2.22], [5.66, 3.25, 2.21], [3.78, 6.49, 2.21], [-3.71, 4.31, 3.75], [1.93, 1.06, 3.75], [0.05, 4.32, 3.75], [-1.83, 7.58, 3.75], [3.8, 4.32, 3.71], [1.92, 7.57, 3.75], [7.57, 4.32, 3.76], [-5.58, 5.39, 5.29], [0.06, 2.14, 5.28], [-1.83, 5.4, 5.27], [3.81, 2.14, 5.29], [1.93, 5.4, 5.29], [0.05, 8.65, 5.28], [5.69, 5.4, 5.28], [-1.81, 3.21, 6.8], [-3.68, 6.47, 6.8], [1.95, 3.21, 6.81], [0.07, 6.46, 6.82], [5.7, 3.21, 6.81], [3.83, 6.47, 6.81], [0.08, -0.04, 6.81], [-3.66, 4.29, 8.41], [1.94, 1.04, 8.42], [0.06, 4.29, 8.38], [-1.8, 7.53, 8.36], [3.83, 4.28, 8.36], [1.97, 7.55, 8.34], [7.6, 4.31, 8.36], [0.1, 2.1, 9.84], [-1.8, 5.4, 9.83], [3.84, 2.04, 9.86], [1.96, 5.34, 9.87], [0.16, 8.64, 9.83], [5.72, 5.36, 9.83], [-5.49, 5.38, 9.83], [1.96, 3.25, 11.44], [0.22, 6.37, 11.33], [5.76, 3.22, 11.14], [3.86, 6.4, 11.35], [0.09, -0.11, 11.48], [-2.48, 3.31, 12.58]], "top_of_the_easiest_route_A": [[-0.02, 8.79, 22.92], [5.71, 5.49, 22.81], [-5.71, 5.36, 22.92], [0.1, 2.15, 22.92], [-1.88, 5.43, 22.82], [3.78, 2.09, 22.81], [1.8, 5.47, 22.81], [1.88, 1.01, 20.95], [-2.58, 3.98, 19.99], [-2.79, 6.77, 19.99], [3.94, 2.81, 20.15], [0.18, 2.94, 20.34], [-0.26, 5.55, 19.99], [-0.75, 8.46, 20.34], [2.34, 4.96, 20.15], [1.81, 7.65, 20.95], [7.6, 4.39, 20.95], [5.0, 5.27, 20.15], [-5.06, 4.9, 20.34], [0.0, 0.01, 22.32], [-1.72, 3.3, 22.28], [-3.8, 6.37, 22.28], [1.96, 3.3, 22.22], [-0.1, 6.63, 22.28], [5.57, 3.31, 22.22], [3.75, 6.43, 22.22], [7.54, 4.41, 23.76], [-3.76, 4.34, 23.73], [1.92, 1.04, 23.76], [0.01, 4.34, 23.73], [-1.88, 7.61, 23.73], [3.76, 4.35, 23.66], [1.82, 7.59, 23.76], [1.91, 7.56, 1.46], [7.56, 4.33, 1.46], [-3.71, 4.31, 1.44], [1.94, 1.05, 1.45], [0.03, 4.32, 1.43], [-1.85, 7.56, 1.43], [3.79, 4.32, 1.37], [3.85, 6.46, 4.53], [0.12, -0.07, 4.58], [-1.76, 3.17, 4.54], [-3.68, 6.42, 4.5], [1.95, 3.19, 4.5], [0.09, 6.45, 4.49], [5.73, 3.19, 4.45], [5.78, 5.3, 7.52], [-5.46, 5.31, 7.73], [0.18, 2.04, 7.76], [-1.74, 5.31, 7.52], [3.9, 2.1, 7.47], [1.98, 5.31, 7.57], [0.13, 8.58, 7.53], [7.67, 4.2, 10.7], [-3.78, 4.26, 10.55], [1.66, 1.1, 11.47], [-0.06, 4.06, 10.78], [-1.81, 7.41, 10.56], [3.86, 4.12, 10.56], [1.86, 7.34, 10.71], [-5.06, 5.57, 12.51], [-0.18, 2.34, 12.65], [-2.02, 5.48, 12.58], [4.13, 1.56, 12.37], [2.23, 1.85, 13.77], [0.81, 4.85, 13.43], [-0.31, 8.1, 12.86], [3.89, 4.29, 13.28], [2.3, 7.09, 13.23], [0.3, 0.04, 14.13], [6.81, 4.32, 13.39], [5.25, 6.56, 13.47], [1.06, 0.51, 16.48], [-2.07, 3.87, 15.13], [-3.47, 6.4, 14.96], [3.14, 2.67, 15.92], [0.41, 2.98, 15.48], [-0.69, 6.22, 15.18], [5.74, 2.26, 15.02], [2.58, 5.5, 15.56], [1.2, 7.98, 15.63], [7.85, 4.25, 15.89], [5.24, 4.8, 15.65], [3.94, 7.88, 15.45], [-4.68, 6.31, 18.04], [-1.11, 2.83, 17.85], [-1.99, 5.58, 17.57], [-2.54, 8.34, 17.64], [1.77, 2.42, 18.25], [0.72, 4.94, 17.45], [0.1, 7.54, 18.03], [3.74, 4.45, 17.9], [2.83, 7.22, 18.1], [0.0, 0.06, 19.02], [6.64, 3.94, 18.31], [-3.85, 3.52, 17.5], [-5.61, 5.38, 0.69], [0.06, 2.15, 0.68], [-1.85, 5.4, 0.64], [3.79, 2.14, 0.64], [1.9, 5.41, 0.64], [0.02, 8.68, 0.68], [5.68, 5.41, 0.64], [0.05, -0.03, 2.24], [-1.83, 3.23, 2.23], [-3.7, 6.47, 2.21], [1.93, 3.23, 2.2], [0.03, 6.48, 2.2], [5.67, 3.23, 2.17], [3.8, 6.48, 2.22], [-3.66, 4.26, 3.74], [1.96, 1.02, 3.75], [0.08, 4.28, 3.73], [-1.8, 7.52, 3.72], [3.83, 4.29, 3.7], [1.97, 7.55, 3.75], [7.63, 4.27, 3.76], [-5.53, 5.34, 5.36], [0.12, 2.08, 5.36], [-1.78, 5.35, 5.23], [3.86, 2.11, 5.2], [1.97, 5.36, 5.26], [0.09, 8.61, 5.24], [5.73, 5.35, 5.24], [-1.71, 3.12, 6.83], [-3.61, 6.39, 6.76], [1.99, 3.18, 6.78], [0.13, 6.42, 6.79], [5.78, 3.16, 6.74], [3.87, 6.42, 6.82], [0.14, -0.12, 6.87], [-3.58, 4.18, 8.27], [2.13, 0.96, 8.19], [0.1, 4.27, 8.35], [-1.73, 7.48, 8.25], [3.88, 4.26, 8.25], [2.0, 7.48, 8.39], [7.59, 4.19, 8.33], [-1.82, 5.23, 9.78], [3.96, 2.08, 9.69], [1.94, 5.2, 9.84], [0.12, 8.54, 9.81], [5.71, 5.3, 9.79], [-2.27, 3.07, 11.56], [-4.38, 6.37, 10.23], [2.06, 3.38, 11.67], [0.06, 6.23, 11.22], [5.76, 3.18, 11.23], [3.83, 6.3, 11.28], [-0.08, -0.4, 11.68], [0.12, 1.97, 10.0]]}, "notes_on_the_results": {"doubts": ["For S in place of Si, with one Si vacancy, at the interface: the host can rebuild around it into a structure that is 2.52 eV lower in r²SCAN, at the relaxations' settings. That was set aside, so its forms here are only metastable, and a route through rebuilt ones might have a lower top.", "For S in place of Si, with one Si vacancy, at the interface: in r²SCAN, the cell without the defect is magnetic, which may be an artefact.", "For S in place of Si, with one Si vacancy, at the interface: the final single point at its lowest form is magnetic, which lowers it by 0.21 eV in r²SCAN, and it wasn't relaxed in that state.", "For S in place of Si, with one Si vacancy, at the interface: the final single point at its highest point along [-101] is magnetic, which lowers it by 0.19 eV in r²SCAN, and it wasn't relaxed in that state.", "For S in place of Si, with one Si vacancy, at the interface: the final single point at its highest point along [1-21] is magnetic, which lowers it by 0.19 eV in r²SCAN, and it wasn't relaxed in that state."]}, "run_times": ["search for forms and paths on the learned potential PET-MAD (152 atoms): 11,117 s on 16 vCPUs (AMD EPYC).", "force constants on the learned potential PET-MAD, from which DFT's optimiser starts, 10 runs (152 atoms): 57 to 822 s each on 8 vCPUs (AMD EPYC, Intel Xeon).", "r²SCAN relaxations of forms, paths and saddles in the DFT code, 12 runs (152 atoms): 12 to 337 s each on one H100.", "search for forms and paths on the learned potential PET-MAD, 13 runs (95 to 152 atoms): 4 to 2,113 s each on 8 vCPUs (AMD EPYC, Intel Xeon).", "r²SCAN single point, with a search for lower electronic states, in the DFT code, 8 runs (152 atoms): 229 to 312 s each on one H100.", "PBEsol stresses of the perfect crystal, for its lattice, in the DFT code (3 atoms): 6 s on 16 vCPUs (AMD EPYC).", "PBEsol single point, with a search for lower electronic states, in the DFT code, 2 runs (152 atoms): 26 to 34 s each on one H100.", "RPBE stresses of the perfect crystal, for its lattice, in the DFT code (3 atoms): 6 s on 16 vCPUs (AMD EPYC).", "RPBE single point, with a search for lower electronic states, in the DFT code, 2 runs (152 atoms): 34 to 71 s each on one H100.", "r²SCAN single point, with a search for lower electronic states, in the DFT code (153 atoms): 238 s on one H200.", "PBEsol single point, with a search for lower electronic states, in the DFT code (153 atoms): 509 s on 16 vCPUs (AMD EPYC).", "RPBE single point, with a search for lower electronic states, in the DFT code (153 atoms): 540 s on 16 vCPUs (AMD EPYC).", "r²SCAN relaxations of forms, paths and saddles in the DFT code, 4 runs (95 atoms): 262 to 724 s each on 8 vCPUs (AMD EPYC, Intel Xeon).", "r²SCAN single point, with a search for lower electronic states, in the DFT code, 4 runs (95 to 96 atoms): 340 to 771 s each on 8 vCPUs (AMD EPYC, AMD EPYC 9755, Intel Xeon).", "PBEsol single point, with a search for lower electronic states, in the DFT code, 4 runs (95 to 96 atoms): 149 to 298 s each on 8 vCPUs (AMD EPYC, Intel Xeon).", "RPBE single point, with a search for lower electronic states, in the DFT code, 4 runs (95 to 96 atoms): 137 to 380 s each on 8 vCPUs (AMD EPYC, Intel Xeon)."]}